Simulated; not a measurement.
{"material": "Li2CuP", "space_group": "P6_3/mmc (194)", "method": "Plane-wave PAW DFT in our DFT code, on a perfect, fully ordered crystal, which may really be disordered, or stable only at another pressure or temperature. The main method, r²SCAN, relaxed it at 0 K within its space group, and searched its primitive cell for a lower electronic or magnetic state. Its Fermi surface is in r²SCAN, PBEsol, LAK (the meta-GGA of Lebeda, Aschebrock and Kümmel) and HSE06, all from that structure and any moments, with no further search. Spin–orbit coupling is left out unless it's named. The interpolated bands were cut into sheets at a row of energies, for a thermal mean at 295 K, and Chambers's formula was summed over the electrons' semiclassical orbits on them, without magnetic breakdown. Except in any section on phonons, the scattering isn't calculated. Every state is assumed to have either the same mean free path λ or the same relaxation time, whose size then cancels from the weak-field Hall coefficient.", "definitions": "The Hall tensor R is that of E = (R B) × J, and is negative for electrons. Its mean is a third of its trace. The Hall density is 1/|eR|, from that mean, and counts the carriers only for a single round pocket. ρλ is the resistivity times an equal path, and its mean is that of the mean conductivity. The Hall mobility is the size of the mean R over the mean resistivity, so in an anisotropic metal it mixes directions. It's left out where the anisotropy is extreme, or puts it above the mobility for every choice of axes. The ballistic conductance is per area of the named plane. x lies along a, y in the plane of a and b, and z at right angles to both.", "tests": "Our tests, as shares of a Hall tensor's largest component (or of 0.5e-10 m³/C, if that is more), for assumed scattering: in the main method, finer meshes and sheets moved about 4,000 metals' tensors at 0 K by a median 0.3%, about one in 100 by over 10%, and the worst by 56%. Our own sum over the triangles stands in for the orbits where the usual sheets failed, where ρλ differs over tenfold between directions, or where the tensors at 0 and 295 K lie very far apart. In PBEsol, VASP with BoltzTraP2 repeated 131 cells of up to 8 atoms within a median 2.5% for equal paths and 5% for equal times, though a tenth were over about 20% off, and the worst 73%. The finer settings moved the mean transverse magnetoresistance at 100 T nm by a median 0.3% of itself and up to 20%, where it's over 0.001%. HSE06's k-mesh is twice as coarse as the others', and neither it nor the phonons' meshes were tested.", "lab_check": "Our Hall coefficients missed their lab check, which was fixed beforehand for equal paths. In 15 nonmagnetic compounds at room temperature, two of them silicides and none an aluminide, the main method's differed from the measured ones by a median 59%, with one sign wrong, and 5 of 14 elements' signs were wrong too. For equal times the compounds' differed by 57%, with no sign wrong. With the phonons' own scattering they differed by 39%, with no sign wrong, in the 14 that gave a value. Most of the measurements are of films or were read off figures, and three doubtful ones were left out. Other studies of three of our worst misses, which we looked for only afterwards, differ from those used by up to tenfold and lie nearer to ours, so these figures may overstate our errors up to twofold.", "doubts": ["Some of these results are doubtful; see the notes after them."], "with_the_phonons'_scattering": "Its phonons weren't calculated, so its stability is unchecked too.", "Hall_coefficient_at_295_K_for_assumed_scattering_1e-10_m3_C": {"r²SCAN": {"equal_mean_free_paths": {"field along a": -22.6, "field along c": 31.8, "mean": -4.47}, "equal_relaxation_times": {"field along a": -30.8, "field along c": 15.8, "mean": -15.2}}, "PBEsol": {"equal_mean_free_paths": {"field along a": -17.6, "field along c": 22.4, "mean": -4.25}, "equal_relaxation_times": {"field along a": -22.2, "field along c": 14.7, "mean": -9.89}}, "LAK": {"equal_mean_free_paths": {"field along a": -28.3, "field along c": 43.9, "mean": -4.24}, "equal_relaxation_times": {"field along a": -40.7, "field along c": 18.0, "mean": -21.1}}, "HSE06": {"equal_mean_free_paths": {"field along a": -40.6, "field along c": 70.9, "mean": -3.44}, "equal_relaxation_times": {"field along a": -66.6, "field along c": 13.5, "mean": -39.9}}}, "its_mean_for_equal_paths": {"sign": "All 4 methods with a value have it negative, though they share that assumption.", "range_across_methods_1e-10_m3_C": 1.03, "as_percent_of_their_mean_size": 25.0}, "from_that_mean": {"r²SCAN": {"sign": "as of electrons", "Hall_density_1e22_per_cm3": 1.4, "Hall_density_per_atom": 0.187, "Hall_mobility_for_each_nm_of_path_cm2_V_s": 0.946}, "PBEsol": {"sign": "as of electrons", "Hall_density_1e22_per_cm3": 1.47, "Hall_density_per_atom": 0.196, "Hall_mobility_for_each_nm_of_path_cm2_V_s": 1.06}}, "by_band_in_r²SCAN_for_equal_paths": {"about": "The bands near the Fermi level, upwards in energy, but for those with next to no part. Two that a screw axis sticks together on a face of the zone count as one.", "bands": [{"percent_of_the_conductivity": 19.2, "part_of_the_mean_Hall_coefficient_1e-10_m3_C": 6.8}, {"percent_of_the_conductivity": 41.7, "part_of_the_mean_Hall_coefficient_1e-10_m3_C": 7.31}, {"percent_of_the_conductivity": 39.1, "part_of_the_mean_Hall_coefficient_1e-10_m3_C": -18.6}]}, "magnetoresistance": {"about": "The rise of the resistivity in a field, in % and to no finer than 0.001, for equal paths. It depends only on the field times the path. A mean is over fields and currents along x, y and z. These values have no lab check.", "transverse_mean": {"r²SCAN": {"100 T nm": 2.0, "1000 T nm": 53.0}, "PBEsol": {"100 T nm": 1.7, "1000 T nm": 45.0}, "LAK": {"100 T nm": 2.4, "1000 T nm": 63.0}, "HSE06": {"100 T nm": 3.5, "1000 T nm": 84.0}}, "longitudinal_mean": {"r²SCAN": {"100 T nm": 0.11, "1000 T nm": 2.0}, "PBEsol": {"100 T nm": 0.11, "1000 T nm": 1.9}, "LAK": {"100 T nm": 0.12, "1000 T nm": 2.2}, "HSE06": {"100 T nm": 0.18, "1000 T nm": 3.1}}, "in_r²SCAN_at_100_T_nm": {"field along x": {"current along x": 0.076, "current along y": 0.11, "current along z": 0.35}, "field along y": {"current along x": 0.12, "current along y": 0.074, "current along z": 0.35}, "field along z": {"current along x": 5.5, "current along y": 5.5, "current along z": 0.18}}}, "Fermi_surface": {"r²SCAN": {"rho_lambda_1e-16_ohm_m2": {"along a": 36.2, "along c": 121.0, "mean": 47.2}, "mean_speed_1e5_m_s": 6.29, "ballistic_conductance_1e15_S_m2": {"(0001)": 0.0743, "(10-10)": 0.185, "(11-20)": 0.186, "(10-11)": 0.174}}, "PBEsol": {"rho_lambda_1e-16_ohm_m2": {"along a": 30.8, "along c": 101.0, "mean": 40.1}, "mean_speed_1e5_m_s": 6.73, "ballistic_conductance_1e15_S_m2": {"(0001)": 0.0882, "(10-10)": 0.218, "(11-20)": 0.219, "(10-11)": 0.205}}, "LAK": {"rho_lambda_1e-16_ohm_m2": {"along a": 42.3, "along c": 141.0, "mean": 55.2}, "mean_speed_1e5_m_s": 5.7, "ballistic_conductance_1e15_S_m2": {"(0001)": 0.0638, "(10-10)": 0.159, "(11-20)": 0.159, "(10-11)": 0.149}}, "HSE06": {"rho_lambda_1e-16_ohm_m2": {"along a": 55.6, "along c": 184.0, "mean": 72.4}, "mean_speed_1e5_m_s": 5.46, "ballistic_conductance_1e15_S_m2": {"(0001)": 0.0497, "(10-10)": 0.121, "(11-20)": 0.12, "(10-11)": 0.114}}}, "at_0_K": {"Hall_coefficient_1e-10_m3_C": {"r²SCAN": {"equal_mean_free_paths": {"field along a": -22.5, "field along c": 31.4, "mean": -4.52}, "equal_relaxation_times": {"field along a": -30.7, "field along c": 16.0, "mean": -15.1}}, "PBEsol": {"equal_mean_free_paths": {"field along a": -17.6, "field along c": 22.3, "mean": -4.29}, "equal_relaxation_times": {"field along a": -22.2, "field along c": 14.8, "mean": -9.83}}, "LAK": {"equal_mean_free_paths": {"field along a": -28.0, "field along c": 43.2, "mean": -4.25}, "equal_relaxation_times": {"field along a": -40.6, "field along c": 18.4, "mean": -21.0}}, "HSE06": {"equal_mean_free_paths": {"field along a": -39.6, "field along c": 73.4, "mean": -1.91}, "equal_relaxation_times": {"field along a": -66.9, "field along c": 13.5, "mean": -40.1}}}, "largest_change_of_a_component_with_finer_meshes_and_sheets_in_r²SCAN": {"equal_mean_free_paths": {"1e-10_m3_C": 0.047, "percent_of_the_largest_component": 0.1}, "equal_relaxation_times": {"1e-10_m3_C": 0.049, "percent_of_the_largest_component": 0.2}}}, "copper_calculated_likewise": {"Hall_coefficient_at_295_K_1e-10_m3_C": {"with_the_phonons'_scattering": {"r²SCAN": -0.399, "PBEsol": -0.389, "RPBE": -0.477}, "equal_mean_free_paths": {"r²SCAN": -0.357, "PBEsol": -0.358, "LAK": -0.35, "HSE06": -0.375}, "equal_relaxation_times": {"r²SCAN": -0.452, "PBEsol": -0.453, "LAK": -0.444, "HSE06": -0.472}}, "transverse_magnetoresistance_at_100_T_nm_percent": {"r²SCAN": 0.027, "PBEsol": 0.027, "LAK": 0.027, "HSE06": 0.028}}, "structure_in_r²SCAN": {"conventional_cell": {"lengths_A": [3.9964, 3.9964, 7.7339], "angles_deg": [90.0, 90.0, 120.0]}, "primitive_vectors_A": [[3.9964, 0.0, 0.0], [-1.9982, 3.461, 0.0], [0.0, 0.0, 7.7339]], "fractional_sites": [["Li", 0.3333, 0.6667, 0.585], ["Li", 0.6667, 0.3333, 0.085], ["Li", 0.6667, 0.3333, 0.415], ["Li", 0.3333, 0.6667, 0.915], ["Cu", 0.0, 0.0, 0.25], ["Cu", 0.0, 0.0, 0.75], ["P", 0.3333, 0.6667, 0.25], ["P", 0.6667, 0.3333, 0.75]]}, "notes_on_the_results": {"doubts": ["In r²SCAN its bands' parts of the mean Hall coefficient for equal paths nearly cancel, so unequal scattering could change even its sign.", "In r²SCAN its ρλ differs 3.3-fold between directions, so a polycrystal's Hall coefficient can lie far from this mean."]}, "run_times": ["r²SCAN relaxation of the crystal, with a search for lower electronic states, in our DFT code (8 atoms): 42 s on 32 vCPUs (Intel Xeon).", "r²SCAN Fermi sheets at 295 K, with their orbits in a magnetic field, in our DFT code (8 atoms): 269 s on 16 vCPUs (Intel Xeon).", "r²SCAN Fermi sheets at 0 K, with their orbits in a magnetic field, in our DFT code, 2 runs (8 atoms): 27 to 31 s each on 16 vCPUs (Intel Xeon).", "PBEsol Fermi sheets at 295 K, with their orbits in a magnetic field, in our DFT code (8 atoms): 158 s on 16 vCPUs (Intel Xeon).", "PBEsol Fermi sheets at 0 K, with their orbits in a magnetic field, in our DFT code (8 atoms): 32 s on 16 vCPUs (Intel Xeon).", "LAK Fermi sheets at 295 K, with their orbits in a magnetic field, in our DFT code (8 atoms): 108 s on 16 vCPUs (AMD EPYC).", "LAK Fermi sheets at 0 K, with their orbits in a magnetic field, in our DFT code (8 atoms): 14 s on 16 vCPUs (AMD EPYC).", "HSE06 Fermi sheets at 295 K, with their orbits in a magnetic field, in our DFT code (8 atoms): 114 s on 16 vCPUs (AMD EPYC).", "HSE06 Fermi sheets at 0 K, with their orbits in a magnetic field, in our DFT code (8 atoms): 54 s on 16 vCPUs (Intel Xeon)."]}